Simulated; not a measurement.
{"fragment": "CHCHCCH(O)CH2CH2CC", "formula": "C8H7O", "face": "Ir(100)", "about": "Part of a network of reactions for the thermal atomic layer deposition of Ir on itself. The slab was cut from the crystal at rev-vdW-DF2's lattice (a = 3.859 Å), and is 7.7 Å thick, with its lowest 60% of atoms held. In rev-vdW-DF2 its surface energy is 22% above that of the lowest face that was tried, (111). In rev-vdW-DF2's tests of this slab with Cl, CO and an adatom, a finer k-mesh than the energies' moved an energy of adsorption by up to 0.009 eV (0.5%), a wider cell (where the site was the same) by 0.02 eV (0.9%), and more held layers by 0.06 eV (3.3%), where the percentages are of those energies' mean size. This face is as it was cut. A real clean Ir(100) takes on a denser, nearly hexagonal top layer, which many adsorbates undo, and which wasn't calculated.", "method": "Plane-wave PAW DFT. rev-vdW-DF2 made the structures and vibrations, from starts that learned potentials proposed, and r²SCAN+rVV10, optB88-vdW and RPBE are single points on those structures. optB88-vdW is close kin to rev-vdW-DF2, so their agreement shows little, and RPBE has no dispersion, so it binds large fragments too weakly. A star marks what is adsorbed. Each fragment is alone in its cell on a clean face, where a film that grows is crowded and rough. Energies are electronic, with no zero-point energy unless they say so. The slab is Ir80, with its lowest 48 atoms held, in a cell of 1.19 nm² by 25 Å, with a dipole correction. Its k-mesh is 2×2 shifted for structures and 3×3 shifted for energies, which are extrapolated from a Gaussian smearing of 0.2 eV. Each energy had a search for lower electronic states. rev-vdW-DF2's also tested for a magnet, and the other methods have spin only where it found one. Free molecules and solids were relaxed in rev-vdW-DF2 too, in cells and meshes of their own, and each method has one cutoff for them and the slab. Atoms count as bonded within 1.22 times the sum of their covalent radii plus 0.1 Å, and hollows of different stacking aren't told apart. Wavenumbers are with the slab held still, so by the reduced mass the stretch of a bond to one of its atoms is too low, by up to about half where that atom is much the lighter.", "search": "The learned potential PET-MAD relaxed 112 starts, which were made by docking it at random sites. It then tried 96 changes to the lowest. Another learned potential relaxed 144 more starts. DFT relaxed 4 of the proposed structures.", "known_errors": ["Against 9 binding energies of H, O and small molecules on Ru, Rh and Ir, derived from measurements, the mean absolute error was 0.33 eV (29% of the mean size) in rev-vdW-DF2, 0.49 (43%) in r²SCAN+rVV10, 0.33 (29%) in optB88-vdW and 0.29 (25%) in RPBE. In rev-vdW-DF2, all of them were too strong. RPBE's error is mostly that of NH₃ and two alkanes, which it binds too weakly or not at all. In rev-vdW-DF2, 7 differences between them of over 0.2 eV (0.61 on average) were 25% off, and 100% had the right sign. So rev-vdW-DF2 missed our pass mark (0.2 eV and 25%, with differences under 50% off and 85% right in sign). Trends between faces are barely tested. No measured case had a halogen, a precursor or a large ligand, or was on Mo or a compound.", "A random 75 early fragments were searched again, about three times as hard and from another seed. In rev-vdW-DF2 that found a state over 0.1 eV lower (3% of a mean formation energy) in 6 of them, by at most 0.8 eV. The larger ones among them had had about 50 to 65 starts on PET-MAD, where later ones have 112."], "first_starts_that_became_something_else_on_PET-MAD": {"CHCHCC(O)CH2CH2CC* + H*": 20, "cyclo[C(CHCH)CH(CH2CH2CC)O]*": 10, "cyclo[C(CHCH)CCCH2CH2CH(O)]*": 5, "CCHCCH(O)CH2CH2CC* + H*": 5, "others": 22}, "formation_energy_eV": {"reaction": "8 CH4(g) + H2O(g) → CHCHCCH(O)CH2CH2CC* + 13.5 H2(g)", "rev-vdW-DF2": 6.05, "r²SCAN+rVV10": 6.64, "optB88-vdW": 6.21, "RPBE": 9.45, "range": "3.40 eV, 48% of their mean size (0.59 eV without RPBE)", "signs": "agree"}, "in_rev-vdW-DF2": {"bonded": "C to 3 Ir; C to 2 Ir (×3); O to 2 Ir; C to 1 Ir", "bonds_to_the_slab_Å": {"C1–Ir(s)": [1.98, 2.01, 2.5], "C2–Ir(s)": [2.12, 2.12], "O11–Ir(s)": [2.1, 2.14], "C12–Ir(s)": [2.05, 2.08], "C13–Ir(s)": [2.4], "C15–Ir(s)": [2.07, 2.09]}, "own_bonds_Å": {"C1–C2": 1.41, "C2–C3": 1.51, "C3–C6": 1.54, "C6–C9": 1.56, "C9–O11": 1.45, "C9–C12": 1.51, "C12–C13": 1.43, "C13–C15": 1.46}, "bader_charge_e": -1.19, "bader_charges_e": {"C1": -0.32, "C2": -0.22, "C3": 0.07, "C6": 0.03, "C9": 0.47, "O11": -0.92, "C12": -0.23, "C13": -0.07, "C15": -0.23}, "work_function_eV": {"clean": 5.81, "with_it": 4.67}, "d_band_centre_of_the_bonded_atoms_when_clean_eV": -2.02, "largest_move_of_a_slab_atom_Å": 0.26, "wavenumbers_cm-1": "151 179 194 235 261 293 360 373 378 410 421 444 448 481 543 566 609 636 654 778 787 839 863 888 912 988 1005 1020 1064 1155 1163 1172 1195 1248 1260 1281 1311 1317 1355 1402 1407 2897 2908 2918 2960 2985 2988 3003", "poses_and_their_eV_above_it_on_the_structures_mesh": [["C to 3 Ir; C to 2 Ir (×3); O to 2 Ir; C to 1 Ir", 0.0], ["C to 3 Ir; C to 2 Ir (×3); O to 2 Ir; C to 1 Ir", 0.1], ["C to 3 Ir; C to 2 Ir (×3); O to 2 Ir", 0.14], ["C to 3 Ir; C to 2 Ir (×3); O to 2 Ir; C to 1 Ir", 0.18]], "structure_Å": "C1 0.00 0.00 1.20; C2 -0.03 1.34 1.65; C3 -0.34 1.86 3.03; H4 0.61 2.02 3.57; H5 -0.86 1.05 3.58; C6 -1.15 3.16 3.08; H7 -1.26 3.47 4.13; H8 -0.58 3.95 2.57; C9 -2.57 3.13 2.42; H10 -3.36 3.19 3.19; O11 -2.72 4.33 1.62; C12 -2.75 1.90 1.56; C13 -3.35 0.70 2.05; H14 -4.03 0.78 2.91; C15 -2.95 -0.65 1.67; H16 -3.05 -1.41 2.46; Ir(s) -1.45 -1.02 0.25; Ir(s) 1.30 -0.99 0.08; Ir(s) 1.32 1.81 0.09; Ir(s) -1.36 1.79 0.07; Ir(s) -4.20 4.50 0.08; Ir(s) -1.35 4.51 0.03; Ir(s) -4.22 1.77 0.09; Ir(s) -4.16 -0.99 0.03"}, "run_times": ["a search for a fragment's poses with the learned potential PET-MAD (96 atoms): 651 s on 16 vCPUs (Intel Xeon).", "relaxations with a learned potential, and not DFT (96 atoms): 30 s on one shared H100.", "rev-vdW-DF2 relaxation of a slab, 5 runs (80 to 96 atoms): 58 to 274 s each on 16 vCPUs (AMD EPYC, Intel Xeon).", "rev-vdW-DF2 single point on a slab, with a search for lower electronic states, 3 runs (80 to 96 atoms): 29 to 932 s each on 16 vCPUs (AMD EPYC, Intel Xeon).", "r²SCAN+rVV10 single point on a slab, with a search for lower electronic states, 2 runs (80 to 96 atoms): 193 to 535 s each on 16 vCPUs (AMD EPYC, Intel Xeon).", "optB88-vdW single point on a slab, with a search for lower electronic states, 2 runs (80 to 96 atoms): 49 to 131 s each on 16 vCPUs (AMD EPYC, Intel Xeon).", "RPBE single point on a slab, with a search for lower electronic states, 2 runs (80 to 96 atoms): 56 to 151 s each on 16 vCPUs (AMD EPYC, Intel Xeon).", "rev-vdW-DF2 force constants of an adsorbate by finite differences in the DFT code, 3 runs (96 atoms): 686 to 1,383 s each on 16 vCPUs (AMD EPYC, Intel Xeon)."]}